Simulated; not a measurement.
{"formula": "V3OF11", "space_group": "P2_1", "property": "Bader charges", "method": {"name": "r²SCAN+U+rVV10 (U = 1 eV on V), with Bader's analysis of the density", "program": "our DFT code", "known_error": "In our tests on over 100 crystals, our DFT code's and VASP's mean charges of an element differed by 0.01 e in the median, and by about 0.3 e at most, in perchlorates, where our DFT code's match a calculation with all the electrons."}, "notes": ["Sites are numbered by element in the order of the structure's list, and are given only where an element's atoms differ by 0.05 e or more.", "A Bader charge is not an oxidation state: in a salt it's usually smaller, and in an alloy it also counts how the atoms share the space.", "Our own script averages the atoms' charges, and gives any maximum of the density on a bond between two like atoms of a non-metal or metalloid to those atoms.", "The remaining notes are on the crystal's structure and ground state.", "In our tests on five chlorides and bromides, the gap in r²SCAN with a U was up to 1.5 eV too narrow. We have tested no fluoride, whose gap may be several eV too narrow.", "r²SCAN+U+rVV10 can choose the wrong magnetic order, or give one to a crystal that really has none.", "A U can give moments to a compound with one d electron that really has none, as it does the metal SrVO₃, and VO₂, whose ions really pair."], "structure": {"cell": {"a": 5.364, "b": 4.965, "c": 13.881, "beta": 98.45}, "sites": [["V", "2a", 0.0828, 0, 0.1664], ["V", "2a", 0.2854, 0.5607, 0.5091], ["V", "2a", 0.4171, 1.0002, 0.8336], ["O", "2a", 0.4534, 0.2224, 0.4634], ["F", "2a", 0.066, 0.8051, 0.5377], ["F", "2a", 0.0629, 0.8719, 0.0497], ["F", "2a", 0.1059, 0.1907, 0.7993], ["F", "2a", 0.1056, 0.1132, 0.2849], ["F", "2a", 0.217, 0.617, 0.3848], ["F", "2a", 0.2286, 0.6907, 0.8679], ["F", "2a", 0.2684, 0.3074, 0.1324], ["F", "2a", 0.2688, 0.3622, 0.611], ["F", "2a", 0.3961, 0.8712, 0.7169], ["F", "2a", 0.3976, 0.8071, 0.201], ["F", "2a", 0.4402, 0.1148, 0.952]], "relaxed_in": "r²SCAN+U+rVV10 (U = 1 eV on V)", "starting_structure": "a calculated one from the Materials Project"}, "values": {"mean_charges_e": {"V": 2.46, "O": -0.8, "F": -0.6}, "charges_of_unlike_sites_e": {"V1": 2.44, "V2": 2.49, "V3": 2.44, "F1": -0.62, "F2": -0.54, "F3": -0.68, "F4": -0.54, "F5": -0.53, "F6": -0.68, "F7": -0.68, "F8": -0.54, "F9": -0.55, "F10": -0.68, "F11": -0.54}, "mean_basin_volumes_Å3": {"V": 6.5, "O": 13.3, "F": 13.6}}, "ground_state": {"method": "r²SCAN+U+rVV10", "program": "our DFT code", "energy_above_hull_meV_per_atom": 5, "magnetic_order": "ferrimagnetic"}, "notes_on_the_results": {"notes": ["The remaining notes are on the crystal's structure and ground state.", "Its opposed V moments are equal, as in an antiferromagnet, and it counts as ferrimagnetic only because no symmetry relates their sites."]}, "run_times": {"this_property": ["Our DFT code, r²SCAN+U+rVV10 single point with Bader charges (30 atoms, 112 k-points, spin-polarised): 93 s on 16 vCPUs (AMD EPYC)."]}}